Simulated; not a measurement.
{"formula": "Ca2As2Te", "space_group": "I4/mmm", "property": "Bader charges", "method": {"name": "r²SCAN+rVV10, with Bader's analysis of the density", "program": "our DFT code", "known_error": "In our tests on over 100 crystals, our DFT code's and VASP's mean charges of an element differed by 0.01 e in the median, and by about 0.3 e at most, in perchlorates, where our DFT code's match a calculation with all the electrons."}, "notes": ["A Bader charge is not an oxidation state: in a salt it's usually smaller, and in an alloy it also counts how the atoms share the space.", "Our own script averages the atoms' charges, and gives any maximum of the density on a bond between two like atoms of a non-metal or metalloid to those atoms.", "Electrons between the atoms, as in an electride, count as an atom's unless the density has a maximum there.", "The values leave out spin–orbit coupling."], "structure": {"cell": {"a": 3.936, "c": 16.334}, "sites": [["Ca", "4e", 0, 0, 0.3914], ["As", "4d", 0, 0.5, 0.25], ["Te", "2a", 0, 0, 0]], "relaxed_in": "r²SCAN+rVV10", "starting_structure": "a calculated one from the Alexandria database"}, "values": {"mean_charges_e": {"Ca": 1.42, "As": -0.68, "Te": -1.47}, "mean_basin_volumes_Å3": {"Ca": 14.2, "As": 26.9, "Te": 44.3}}, "ground_state": {"method": "r²SCAN+rVV10", "program": "our DFT code", "energy_above_hull_meV_per_atom": 110, "magnetic_order": "none"}, "run_times": {"this_property": ["Our DFT code, r²SCAN+rVV10 single point with Bader charges (5 atoms, 675 k-points): 22 s on 4 vCPUs (Intel Xeon)."]}}